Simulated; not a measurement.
{"formula": "Cs2Sc2USe6", "space_group": "C2/m", "property": "effective masses", "method": {"name": "r²SCAN+rVV10 without spin–orbit coupling or phonons, as the bare bands' conductivity masses, averaged over each edge's carriers at 300 K", "program": "The DFT code and BoltzTraP2 26.3.1"}, "notes": ["A carrier's mass is the harmonic mean over directions.", "The distance to the next band is the least at one k-point, among the states within 0.1 eV of the edge.", "The masses are averaged over magnetic domains.", "The moments are held in their order, which a real crystal may have lost at 300 K. Another order, even of nearly the same energy, can halve or double a heavy mass.", "Values are capped at 50 mₑ. A heavier mass is only rough, and the interpolation's noise can make it far too light.", "In reality an actinide's 5f bands are much changed by spin–orbit coupling and by correlation, which are left out, so the figures for any edge that is made of them are only a rough guide.", "The remaining notes are on the crystal's structure and ground state.", "A partly filled 5f shell has several states in r²SCAN, and a calculation can end in one that is up to 0.1 eV per atom above the lowest, with another gap and another ranking of the magnetic orders.", "The ground state's moments on uranium are the spins alone, without the orbital moments that spin–orbit coupling brings. The real moments on uranium, and their order, may be quite different, or they may vanish.", "r²SCAN puts the filled 5f levels of uranium too high and the empty ones too low, so the real gap may be much wider than r²SCAN's.", "With spin–orbit coupling a gap in r²SCAN+rVV10 is usually too narrow, so it needn't be nearer the real one than the gap without.", "r²SCAN+rVV10 can choose the wrong magnetic order, or give one to a crystal that really has none."], "caution": "Some of these results are doubtful; see the notes after them.", "structure": {"cell": {"a": 6.964, "b": 12.02, "c": 8.744, "beta": 104.99}, "sites": [["Cs", "4g", 0, 0.166, 0], ["Sc", "4h", 0, 0.3343, 0.5], ["U", "2c", 0, 0, 0.5], ["Se", "4i", 0.2883, 0, 0.3199], ["Se", "8j", 0.2314, 0.1711, 0.6785]], "relaxed_in": "r²SCAN+rVV10", "starting_structure": "a calculated one from the Alexandria database"}, "values": {"electron_mass_mₑ": 15, "electron_masses_by_direction_mₑ": {"along a": 7.0, "along b": 17, "normal to the ab plane": "over 50"}, "electron_density_of_states_mass_mₑ": 10, "effective_density_of_conduction_states_at_300_K_per_cm3": 8.1e+20, "distance_to_the_next_conduction_band_of_its_spin_eV": 0.15, "hole_mass_mₑ": 6.3, "hole_masses_by_direction_mₑ": {"along a": 3.6, "along b": 5.2, "normal to the ab plane": "over 50"}, "hole_density_of_states_mass_mₑ": 5.1, "effective_density_of_valence_states_at_300_K_per_cm3": 2.9e+20, "distance_to_the_next_valence_band_of_its_spin_eV": 0.0}, "ground_state": {"method": "r²SCAN+rVV10", "program": "dft", "energy_above_hull_meV_per_atom": 0, "magnetic_order": "antiferromagnetic", "kind_of_order_is_decided_in_this_method": false}, "notes_on_the_results": {"notes": ["Electrons: 7.04 mₑ along a, 17.2 along b and 630 normal to the ab plane, with a harmonic mean of 14.9. Their density-of-states mass, with all bands and valleys, is 10.1 mₑ. At the edge's own wavevector, the next band of its spin lies 0.25 eV higher. Among the states within 0.1 eV of the edge, that vertical distance falls to about 0.15 eV.", "Holes: 3.62 mₑ along a, 5.24 along b and 140 normal to the ab plane, with a harmonic mean of 6.32. Their density-of-states mass, with all bands and valleys, is 5.15 mₑ. At the edge's own wavevector, the next band of its spin lies 0.08 eV lower. Among the states within 0.1 eV of the edge, that vertical distance falls to zero.", "HSE06 puts a band edge in another valley, so the masses may differ from these.", "The gap of these bands, 0.86 eV, is well under HSE06's, 2.59, so their edges may be other states than the real ones, or have other shapes.", "The magnetic cell is twice as large as the crystal's primitive cell. That folds the bands, so the next band can be the same one, brought from another wavevector.", "The remaining notes are on the crystal's structure and ground state.", "The magnetic order is undecided, since the orders that were compared may have ended in different structures or states.", "The ground state's band edges weren't searched for again with spin–orbit coupling, so its gap with that may be too wide."], "on_the_method": {"known_error": "We have no test on magnets or on bands as narrow as its electrons' and holes', whose masses depend strongly on the functional, and whose real carriers often hop as small polarons."}}, "run_times": {"this_property": ["r²SCAN+rVV10 single point with band energies, 6 runs (22 atoms, 64 k-points, spin-polarised): from 41 s (bands at 1 k-point) to 4.1 min (bands at 320 k-points) on 16 vCPUs, summing to 13 min.", "BoltzTraP2, band interpolation and Boltzmann transport (22 atoms, 14 bands, 288 irreducible k-points): 7 s on 4 vCPUs (AMD EPYC).", "Together these used 3.6 vCPU-hours."]}}